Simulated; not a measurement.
{"subject": "A step of wet etching: the Ge–Ge bond of Ge(GeH₃)(OH)₂–GeH₃, attacked in water by water, helped by ethylenediamine, with 3 further water molecules", "context": "The cluster is a free molecule that stands for one site of germanium, with no lattice to hold it. The etchant is met in amine etchants and strippers. Clusters and etchants are crossed systematically, so this needn't be a workable etch, and one step's rate isn't a film's etch rate.", "cluster_smiles": "[OH][Ge:1]([OH])([GeH3])[GeH3:2]", "etchant_smiles": "[OH2:3].NCCN", "numbered_atoms": "1 is the centre, 2 leaves it, and 3 or an atom like it attacks. Protons on N, O, S and halogens are free to move, so the names are of the starting forms.", "total_charge": 0, "method": {"search": "A learned potential (OrbMol-v2), with a correction for the solvent that we fitted to DFT, searched at random for the complexes, intermediates and saddles, with protons passing directly or by way of the other molecules. It kept only paths on which the named etchant breaks the named bond, though a water may bind the centre too, and which leave the cluster's other bonds whole. So an attack by another of the molecules, on another bond or on a capping group may be faster. Most of that search ran on a quicker network that we taught to copy the potential, which then refined the lowest. All structures are closed shells, so no path by way of radicals, or of the solid's own electrons and holes, was searched.", "structures_and_vibrations": "B3LYP-D4 in PySCF, in a C-PCM continuum of water with SMD's radii (but at least 2 Å for metals), then converged the lowest candidates, followed each saddle downhill to both its ends by relaxations in short steps, and gave the vibrations, by differences of its forces. Its basis is def2-SVP on H to F, and def2-TZVP on heavier atoms without the main groups' f functions, with diffuse functions on N, chalcogens and halogens. Every structure, vibration and energy here is from DFT or beyond. ", "energies": "Final energies are single points by PySCF, in the def2-TZVPD basis with density fitting, in SMD's continuum of water at 25 °C, with SMD18's radii for Br and I and at least 2 Å for each metal. Elements past Kr have def2's scalar-relativistic core potentials, and there is no other relativity, no spin–orbit coupling and no counterpoise correction. The second continuum is C-PCM, with 1.2 times the van der Waals radii (1.32 Å for H, and at least 2.4 Å for metals) and no surface tensions. The values in a vacuum are on the same structures. There most ions with two or more negative charges don't bind their last electrons, which only the basis holds in. CCSD(T) is a composite estimate of its basis limit in a vacuum, with ωB97M-V's solvation energy added: Hartree–Fock in quadruple zeta, MP2's correlation extrapolated from triple and quadruple zeta (both by PySCF), and Psi4's DLPNO-CCSD(T) less its local MP2 in triple zeta, with its normal cut-offs, but for a tight one on pairs and looser ones on triples. The bases are jun-cc-pV(n+d)Z for H, B to F and Al to Cl, cc-pwCVnZ for the d block, and aug-cc-pwCVnZ less its highest diffuse shell for the heavier p block, with core potentials from Cu on. The d block's outer cores and the heavier p block's d shells are correlated, and other cores are frozen. On 14 small reactions of ours, the local approximation was 0.014 eV (0.6% of their mean size) from canonical CCSD(T) on average, and at most 0.04 eV (3%), and bound every complex a little too weakly.", "charges_and_bond_orders": "Charges, Wiberg's bond orders (both in intrinsic atomic orbitals) and frontier levels are ωB97M-V's in SMD. Atoms are numbered by their lines in that point's own structure, and angles are in degrees.", "free_energies": "A free energy adds to each method's energy the zero-point and thermal terms of a rigid rotor and harmonic oscillator, with Grimme's free-rotor entropy for soft modes, at 1 mol/L. Each state is the lowest arrangement that was found for it, with no symmetry number or entropy of conformers, so values are for one bond. Changes of conformer and of hydrogen bonds, the moves of protons away from an intermediate's centre or within the reactants' and products' complexes, and a metal's uptake of water are all taken to be fast.", "barriers_and_rates": "The barrier is the largest rise in free energy along the path, from the separate reactants, their complex, or any intermediate that is reached before that rise's top. B3LYP-D4, with estimated thermal terms, judges which minima off the path are so reached. But where such a minimum seemed deep enough to raise the barrier, and its way in lay within about 30 kJ/mol of that top, ωB97M-V at 25 °C settles it for all methods. Every method's barrier is along the path that is lowest by ωB97M-V, which needn't be its own lowest. Rates are Eyring's, with no tunnelling or recrossing. The continuum is that of pure water at 25 °C at every temperature, which is a rough stand-in for a hot or concentrated bath, and its own entropy is counted in the energy. Bringing molecules together costs a gas's entropy here, so a barrier from the separate reactants probably grows too fast with temperature, by roughly 15 kJ/mol in 100 K, and these rates give no reliable activation energy."}, "known_errors": "These calculations missed their check against measurements, in every method. On 31 measured rates of molecules in water, ωB97M-V's barriers are 13 kJ/mol (17%) off on average, which is over a hundredfold in rate. It orders 49 of 53 clearly different pairs of molecules' rates rightly, but its differences are about as far off as the measured ones are large. Against 19 etch rates of Si, Ge and their compounds, each taken as one site's barrier, it's 27 kJ/mol (30%) off, and orders only 16 of 21 clear pairs rightly, so it doesn't predict selectivities. Its 22 activation energies are 30 kJ/mol (51%) too low on average. No molecule tested an oxidation, fluoride's attack on Si, or any bond of Si or Ge but Si–O, and nothing tested HfO₂, ZrO₂, a low-k film or any III–V compound but AlN. For bonds of Ge, ωB97M-V rightly makes SiGe slower than Si in TMAH, but with a barrier 40 kJ/mol (46%) too high. That of Ge in H₂O₂ is 57 (83%) too high, which wrongly makes it slower than Si there, though it really etches far faster. Water's own path also runs in such a bath, so a barrier above water's doesn't mean that this etchant slows the step. In our own tests, three new searches in place of the one, with an earlier and less thorough way of following them up, moved 102 barriers by 4 kJ/mol (6%) on average, 13 of them by over 10, and by at most 26. Converging and vibrating the structures again in a triple-zeta basis on every atom moved 21 smaller cases' barriers by 1.2 kJ/mol (1.4%) on average, and by at most 4. The forces leave out the grid's response. Adding it, on a finer grid, moved 34 structures' free energies by 0.3 kJ/mol on average (0.4% of a typical barrier), and by at most 3.", "separate_reactants": {"about": "The zero of every level is the cluster alone at 1 mol/L, and the etchant together with its waters at 1 mol/L, each in the continuum.", "cluster": {"centre": "Ge2", "centre's_charge": 0.92, "centre's_neighbours": [{"atoms": "Ge2–Ge5", "group": "GeH₃, which leaves", "length_ang": 2.448, "bond_order": 0.93, "charge": 0.25}, {"atoms": "Ge2–O1", "group": "OH", "length_ang": 1.833, "bond_order": 0.74, "charge": -0.89, "hydrogen_bonds_accepted": 0, "angle_from_the_leaving_atom": 109}, {"atoms": "Ge2–O3", "group": "OH", "length_ang": 1.833, "bond_order": 0.74, "charge": -0.89, "hydrogen_bonds_accepted": 0, "angle_from_the_leaving_atom": 109}, {"atoms": "Ge2–Ge4", "group": "GeH₃", "length_ang": 2.439, "bond_order": 0.95, "charge": 0.28, "angle_from_the_leaving_atom": 123}], "highest_filled_eV": -9.224, "lowest_empty_eV": 0.907}, "etchant_with_its_waters": {"molecules": "C₂H₈N₂ + 4 H₂O", "highest_filled_eV": -9.673}}, "mechanism": "associative: the centre takes a new group, and the bond breaks afterwards", "lowest_path_found": [{"point": "the reactants' complex", "molecules": "Ge₃H₈O₂ + C₂H₈N₂ + 4 H₂O", "free_energy_at_25_C_kJ_per_mol": {"ωB97M-V": 16.3, "PBE0-D3(BJ)": 11.1, "r²SCAN-D4": 9.7, "LC-ωPBE-D3(BJ)": 14.8, "ωB97M-V in C-PCM": 14.2}, "energy_without_thermal_terms_by_ωB97M-V_kJ_per_mol": -51.4, "centre": "Ge2", "centre's_charge": 0.9, "centre's_neighbours": [{"atoms": "Ge2–Ge5", "group": "GeH₃, which leaves", "length_ang": 2.443, "bond_order": 0.95, "charge": 0.27}, {"atoms": "Ge2–O1", "group": "OH", "length_ang": 1.826, "bond_order": 0.74, "charge": -0.83, "hydrogen_bonds_accepted": 2, "angle_from_the_leaving_atom": 107}, {"atoms": "Ge2–O3", "group": "OH", "length_ang": 1.825, "bond_order": 0.75, "charge": -0.88, "hydrogen_bonds_accepted": 1, "angle_from_the_leaving_atom": 107}, {"atoms": "Ge2–Ge4", "group": "GeH₃", "length_ang": 2.456, "bond_order": 0.92, "charge": 0.25, "angle_from_the_leaving_atom": 119}]}, {"point": "saddle 1", "what": "Between the two ends of its descents, Ge2–O11 forms and H32 moves from O11 to N10.", "unstable_mode_per_cm": "869i", "that_mode_mostly_changes": ["O11–H32", "N10–H32"], "free_energy_at_25_C_kJ_per_mol": {"ωB97M-V": 48.9, "PBE0-D3(BJ)": 48.6, "r²SCAN-D4": 39.9, "LC-ωPBE-D3(BJ)": 49.1, "ωB97M-V in C-PCM": 53.1}, "energy_without_thermal_terms_by_ωB97M-V_kJ_per_mol": -12.7, "note": "By ωB97M-V, with the thermal terms, it lies under a neighbouring minimum, and so is no barrier from that side.", "centre": "Ge2", "centre's_charge": 0.9, "centre's_neighbours": [{"atoms": "Ge2–Ge5", "group": "GeH₃, which leaves", "length_ang": 2.444, "bond_order": 0.93, "charge": 0.26}, {"atoms": "Ge2–O1", "group": "OH", "length_ang": 1.865, "bond_order": 0.66, "charge": -0.81, "hydrogen_bonds_accepted": 2, "angle_from_the_leaving_atom": 115}, {"atoms": "Ge2–O3", "group": "OH", "length_ang": 1.938, "bond_order": 0.57, "charge": -0.89, "hydrogen_bonds_accepted": 1, "angle_from_the_leaving_atom": 98}, {"atoms": "Ge2–Ge4", "group": "GeH₃", "length_ang": 2.439, "bond_order": 0.94, "charge": 0.26, "angle_from_the_leaving_atom": 128}, {"atoms": "Ge2–O11", "group": "OH", "length_ang": 2.203, "bond_order": 0.32, "charge": -0.83, "hydrogen_bonds_accepted": 1, "angle_from_the_leaving_atom": 87}], "other_changing_bonds": [{"atoms": "N10–H32", "length_ang": 1.277, "bond_order": 0.45}, {"atoms": "O11–H32", "length_ang": 1.228, "bond_order": 0.41}]}, {"point": "intermediate 1", "what": "an adduct", "molecules": "Ge₃H₉O₃⁻ + C₂H₉N₂⁺ + 3 H₂O", "free_energy_at_25_C_kJ_per_mol": {"ωB97M-V": 55.0, "PBE0-D3(BJ)": 52.7, "r²SCAN-D4": 44.6, "LC-ωPBE-D3(BJ)": 56.5, "ωB97M-V in C-PCM": 48.4}, "energy_without_thermal_terms_by_ωB97M-V_kJ_per_mol": -16.2, "centre": "Ge2", "centre's_charge": 0.93, "centre's_neighbours": [{"atoms": "Ge2–Ge5", "group": "GeH₃, which leaves", "length_ang": 2.444, "bond_order": 0.93, "charge": 0.23}, {"atoms": "Ge2–O1", "group": "OH", "length_ang": 1.96, "bond_order": 0.53, "charge": -0.97, "hydrogen_bonds_accepted": 0, "angle_from_the_leaving_atom": 90}, {"atoms": "Ge2–O3", "group": "OH", "length_ang": 1.84, "bond_order": 0.71, "charge": -0.87, "hydrogen_bonds_accepted": 1, "angle_from_the_leaving_atom": 118}, {"atoms": "Ge2–Ge4", "group": "GeH₃", "length_ang": 2.448, "bond_order": 0.92, "charge": 0.21, "angle_from_the_leaving_atom": 126}, {"atoms": "Ge2–O6", "group": "OH", "length_ang": 2.137, "bond_order": 0.35, "charge": -0.87, "hydrogen_bonds_accepted": 2, "angle_from_the_leaving_atom": 89}]}, {"point": "saddle 2", "what": "Between the two ends of its descents, Ge2–Ge5 breaks.", "unstable_mode_per_cm": "70i", "that_mode_mostly_changes": ["Ge2–Ge5"], "free_energy_at_25_C_kJ_per_mol": {"ωB97M-V": 82.9, "PBE0-D3(BJ)": 79.5, "r²SCAN-D4": 74.1, "LC-ωPBE-D3(BJ)": 94.6, "ωB97M-V in C-PCM": 70.9}, "energy_without_thermal_terms_by_ωB97M-V_kJ_per_mol": 18.2, "centre": "Ge2", "centre's_charge": 1.24, "centre's_neighbours": [{"atoms": "Ge2–Ge5", "group": "GeH₃, which leaves", "length_ang": 3.193, "bond_order": 0.27, "charge": -0.32}, {"atoms": "Ge2–O1", "group": "OH", "length_ang": 1.819, "bond_order": 0.73, "charge": -0.88, "hydrogen_bonds_accepted": 0, "angle_from_the_leaving_atom": 82}, {"atoms": "Ge2–O3", "group": "OH", "length_ang": 1.833, "bond_order": 0.69, "charge": -0.84, "hydrogen_bonds_accepted": 1, "angle_from_the_leaving_atom": 81}, {"atoms": "Ge2–Ge4", "group": "GeH₃", "length_ang": 2.437, "bond_order": 0.91, "charge": 0.26, "angle_from_the_leaving_atom": 82}, {"atoms": "Ge2–O6", "group": "OH", "length_ang": 1.842, "bond_order": 0.66, "charge": -0.85, "hydrogen_bonds_accepted": 2, "angle_from_the_leaving_atom": 171}], "other_imaginary_modes_counted_as_real_per_cm": ["49i"]}, {"point": "intermediate 2", "what": "an intermediate with the bond broken and a new group on the centre", "molecules": "Ge₂H₆O₃ + C₂H₉N₂⁺ + GeH₃⁻ + 3 H₂O", "free_energy_at_25_C_kJ_per_mol": {"ωB97M-V": 63.9, "PBE0-D3(BJ)": 60.3, "r²SCAN-D4": 56.4, "LC-ωPBE-D3(BJ)": 73.1, "ωB97M-V in C-PCM": 62.8}, "energy_without_thermal_terms_by_ωB97M-V_kJ_per_mol": 0.9, "centre": "Ge2", "centre's_charge": 1.34, "centre's_neighbours": [{"atoms": "Ge2–Ge5", "group": "GeH₃, which leaves", "length_ang": 4.265, "bond_order": 0, "charge": -0.41}, {"atoms": "Ge2–O1", "group": "OH", "length_ang": 1.806, "bond_order": 0.74, "charge": -0.85, "hydrogen_bonds_accepted": 1, "angle_from_the_leaving_atom": 50}, {"atoms": "Ge2–O3", "group": "OH", "length_ang": 1.802, "bond_order": 0.76, "charge": -0.88, "hydrogen_bonds_accepted": 0, "angle_from_the_leaving_atom": 143}, {"atoms": "Ge2–Ge4", "group": "GeH₃", "length_ang": 2.438, "bond_order": 0.91, "charge": 0.26, "angle_from_the_leaving_atom": 72}, {"atoms": "Ge2–O6", "group": "OH", "length_ang": 1.805, "bond_order": 0.74, "charge": -0.86, "hydrogen_bonds_accepted": 2, "angle_from_the_leaving_atom": 103}], "imaginary_modes_counted_as_real_per_cm": ["56i"]}, {"point": "saddle 3", "what": "Between the two ends of its descents, H14 moves from O1 to Ge5.", "unstable_mode_per_cm": "1426i", "that_mode_mostly_changes": ["O1–H14", "Ge5–H14"], "free_energy_at_25_C_kJ_per_mol": {"ωB97M-V": 92.8, "PBE0-D3(BJ)": 83.2, "r²SCAN-D4": 69.3, "LC-ωPBE-D3(BJ)": 95.0, "ωB97M-V in C-PCM": 83.2}, "energy_without_thermal_terms_by_ωB97M-V_kJ_per_mol": 36.1, "centre": "Ge2", "centre's_charge": 1.32, "centre's_neighbours": [{"atoms": "Ge2–Ge5", "group": "GeH₄, which leaves", "length_ang": 4.191, "bond_order": 0, "charge": -0.09}, {"atoms": "Ge2–O1", "group": "O", "length_ang": 1.771, "bond_order": 0.84, "charge": -0.9, "hydrogen_bonds_accepted": 3, "angle_from_the_leaving_atom": 41}, {"atoms": "Ge2–O3", "group": "OH", "length_ang": 1.825, "bond_order": 0.71, "charge": -0.85, "hydrogen_bonds_accepted": 1, "angle_from_the_leaving_atom": 132}, {"atoms": "Ge2–Ge4", "group": "GeH₃", "length_ang": 2.437, "bond_order": 0.9, "charge": 0.24, "angle_from_the_leaving_atom": 75}, {"atoms": "Ge2–O6", "group": "OH", "length_ang": 1.81, "bond_order": 0.73, "charge": -0.89, "hydrogen_bonds_accepted": 1, "angle_from_the_leaving_atom": 119}], "other_changing_bonds": [{"atoms": "O1–H14", "length_ang": 1.288, "bond_order": 0.34}, {"atoms": "Ge5–H14", "length_ang": 1.808, "bond_order": 0.59}]}, {"point": "the products' complex", "molecules": "Ge₂H₆O₃ + C₂H₈N₂ + GeH₄ + 3 H₂O", "free_energy_at_25_C_kJ_per_mol": {"ωB97M-V": 5.4, "PBE0-D3(BJ)": 13.6, "r²SCAN-D4": 2.9, "LC-ωPBE-D3(BJ)": 5.1, "ωB97M-V in C-PCM": -0.8}, "energy_without_thermal_terms_by_ωB97M-V_kJ_per_mol": -48.1, "centre": "Ge2", "centre's_charge": 1.34, "centre's_neighbours": [{"atoms": "Ge2–Ge5", "group": "GeH₄, which leaves", "length_ang": 4.518, "bond_order": 0, "charge": 0.38}, {"atoms": "Ge2–O1", "group": "OH", "length_ang": 1.792, "bond_order": 0.76, "charge": -0.86, "hydrogen_bonds_accepted": 1}, {"atoms": "Ge2–O3", "group": "OH", "length_ang": 1.814, "bond_order": 0.73, "charge": -0.84, "hydrogen_bonds_accepted": 1}, {"atoms": "Ge2–Ge4", "group": "GeH₃", "length_ang": 2.439, "bond_order": 0.9, "charge": 0.26}, {"atoms": "Ge2–O6", "group": "OH", "length_ang": 1.8, "bond_order": 0.76, "charge": -0.88, "hydrogen_bonds_accepted": 1}]}], "barrier": {"at_25_C_kJ_per_mol": {"ωB97M-V": 92.8, "PBE0-D3(BJ)": 83.2, "r²SCAN-D4": 74.1, "LC-ωPBE-D3(BJ)": 95.0, "ωB97M-V in C-PCM": 83.2}, "range_over_the_methods_kJ_per_mol": 20.9, "that_range_as_percent_of_ωB97M-V's_barrier": 23, "by_ωB97M-V_it_runs": "from the separate reactants to saddle 3", "its_parts_by_ωB97M-V_kJ_per_mol": {"energy_in_a_vacuum": 20.7, "the_continuum": 15.4, "zero_point_energy": -2.0, "thermal_enthalpy": -2.9, "minus_T_times_entropy": 61.6}, "the_same_rise_by_the_structures'_B3LYP-D4_kJ_per_mol": 83.0}, "rates": [{"celsius": 25, "barrier_by_ωB97M-V_kJ_per_mol": 92.8, "log10_of_the_rate_per_second_with_1_mol_per_L_of_etchant": {"ωB97M-V": -3.5, "PBE0-D3(BJ)": -1.8, "r²SCAN-D4": -0.2, "LC-ωPBE-D3(BJ)": -3.9, "ωB97M-V in C-PCM": -1.8}, "log10_of_the_dilute_rate_constant_from_the_separate_reactants_by_ωB97M-V_L_per_mol_s": -3.5}, {"celsius": 80, "barrier_by_ωB97M-V_kJ_per_mol": 104.4, "log10_of_the_rate_per_second_with_1_mol_per_L_of_etchant": {"ωB97M-V": -2.6, "PBE0-D3(BJ)": -1.2, "r²SCAN-D4": 0.3, "LC-ωPBE-D3(BJ)": -2.9, "ωB97M-V in C-PCM": -1.2}}], "net_reaction": {"about": "That bond's reaction with the neutral reagent, between separate molecules in the continuum with no explicit water, each at 1 mol/L but for water, which is pure. Against eight measured equilibria, ωB97M-V's net reactions are 28 kJ/mol (109%) too favourable for the four in which HF replaces a borate's OH, and 6 (47%) off on average for the rest.", "smiles": "O + [OH][Ge]([OH])([GeH3])[GeH3] >> [GeH4] + [OH][Ge]([OH])([OH])[GeH3]", "free_energy_at_25_C_kJ_per_mol": {"ωB97M-V": -26.6, "PBE0-D3(BJ)": -15.2, "r²SCAN-D4": -27.3, "LC-ωPBE-D3(BJ)": -22.6, "CCSD(T)": -22.3, "ωB97M-V in C-PCM": -28.3}, "energy_without_thermal_terms_by_ωB97M-V_kJ_per_mol": -6.7}, "other_saddles_or_held_points": {"about": "These are the structures' own B3LYP-D4 energies, with no thermal terms, above the reactants' complex. None is on the paths above.", "list": [{"between": ["the reactants' complex", "an adduct"], "is_a_saddle": false, "energy_kJ_per_mol": 45.8, "changing_bonds_ang": ["Ge–N 3.91"]}, {"between": ["intermediate 2", "an intermediate with the bond broken and a new group on the centre"], "is_a_saddle": true, "energy_kJ_per_mol": 71.9, "changing_bonds_ang": ["O–H 1.23", "N–H 1.28"]}, {"between": ["an intermediate with the bond broken and a new group on the centre", "an adduct"], "is_a_saddle": true, "energy_kJ_per_mol": 92.5, "changing_bonds_ang": ["Ge–Ge 3.05"]}, {"between": ["the reactants' complex", "an intermediate with the bond broken and a new group on the centre"], "is_a_saddle": true, "energy_kJ_per_mol": 101.8, "changing_bonds_ang": ["Ge–Ge 3.12", "Ge–O 1.92"]}]}, "starts_in_the_search": 9743, "series": ["Ge–GeH₃, with OH or GeH₃ on the centre, in which what changes is the number of GeH₃ groups on the centre", "Ge(GeH₃)–GeH₃, with H or OH on the centre, in which what changes is the number of OH groups on the centre", "Ge(GeH₃)–GeH₃, with OH or F on the centre, in which what changes is the number of F groups on the centre", "M(OH)₂ with two M′H₃ groups, one of which leaves, in which what changes is the elements M and M′", "Ge(GeH₃)(OH)₂–GeH₃ with each etchant"], "structures_ang": {"the separate cluster": ["O -1.349 -1.132 1.211", "Ge -0.415 0.057 0.174", "O -1.645 1.314 -0.341", "Ge 1.050 1.229 1.732", "Ge 0.430 -1.097 -1.813", "H -1.805 -1.797 0.670", "H -2.152 1.022 -1.116", "H 0.211 1.858 2.860", "H 2.054 0.228 2.332", "H 1.812 2.332 0.977", "H 1.154 -0.086 -2.721", "H 1.410 -2.206 -1.389", "H -0.755 -1.722 -2.577"], "the reactants' complex": ["O 0.188 0.541 -0.830", "Ge 1.397 -0.531 0.019", "O 0.494 -1.140 1.484", "Ge 1.975 -2.405 -1.460", "Ge 3.187 0.924 0.825", "O 1.270 2.774 -2.049", "N -1.701 -0.990 -1.993", "C -1.985 -2.223 -1.238", "C -2.821 -1.960 0.007", "N -2.158 -1.059 0.961", "O 0.200 0.907 3.252", "O 0.884 4.337 0.302", "O -0.796 2.314 1.035", "H -0.557 -0.005 -1.270", "H -0.500 -1.220 1.274", "H 1.168 -2.311 -2.769", "H 3.479 -2.358 -1.796", "H 1.660 -3.744 -0.766", "H 2.605 2.176 1.506", "H 4.046 0.146 1.840", "H 4.074 1.348 -0.359", "H 0.884 1.941 -1.690", "H 1.197 3.398 -1.296", "H -2.575 -0.520 -2.243", "H 1.697 4.227 0.817", "H -1.024 -2.675 -0.947", "H -2.520 -2.967 -1.856", "H -2.993 -2.925 0.509", "H -3.813 -1.575 -0.297", "H -2.675 -1.047 1.842", "H -2.178 -0.097 0.616", "H -0.463 0.638 3.905", "H 0.336 0.107 2.678", "H 0.275 3.632 0.646", "H -1.246 -1.225 -2.877", "H -0.510 1.670 0.342", "H -0.501 1.896 1.876"], "saddle 1": ["O 0.468 1.598 0.141", "Ge -1.224 1.538 -0.641", "O -1.648 3.343 -0.078", "Ge -2.953 0.493 0.727", "Ge -1.250 1.910 -3.057", "O 2.725 0.347 -0.934", "N 2.872 -2.445 -0.587", "C 1.627 -3.222 -0.662", "C 0.795 -3.080 0.605", "N 0.432 -1.673 0.876", "O -0.656 -0.546 -1.077", "O 0.179 1.074 2.838", "O -1.238 3.578 2.624", "H 3.438 -2.619 -1.420", "H -1.169 4.006 -0.597", "H -3.923 -0.294 -0.178", "H -2.316 -0.499 1.722", "H -3.762 1.539 1.520", "H -2.566 1.375 -3.657", "H -0.074 1.170 -3.727", "H -1.143 3.416 -3.380", "H 2.713 -0.630 -0.742", "H 1.899 0.715 -0.551", "H 3.437 -2.761 0.206", "H -0.537 0.426 2.915", "H 1.049 -2.862 -1.528", "H 1.808 -4.302 -0.818", "H -0.137 -3.652 0.489", "H 1.341 -3.498 1.467", "H 1.259 -1.124 1.127", "H -0.206 -1.613 1.674", "H -0.123 -1.100 -0.120", "H 0.006 -0.584 -1.785", "H 0.322 1.165 1.865", "H 0.706 2.529 0.280", "H -1.391 3.538 1.647", "H -0.761 2.745 2.816"], "intermediate 1": ["O 1.008 -1.633 3.316", "Ge 0.116 -0.387 2.094", "O 0.604 -1.384 0.627", "Ge 1.597 1.484 2.639", "Ge -2.026 -0.900 3.153", "O -0.926 0.822 0.673", "N -0.398 1.074 -1.955", "C 0.907 1.664 -2.358", "C 2.046 0.660 -2.298", "N 2.286 0.166 -0.939", "O -0.828 -1.495 -3.157", "O -1.488 -2.453 -0.708", "O -3.144 -0.265 -0.262", "H 1.933 -1.753 3.053", "H 1.112 -0.802 -0.012", "H 3.072 1.018 2.589", "H 1.451 2.691 1.685", "H 1.329 1.986 4.077", "H -2.994 0.302 3.087", "H -2.712 -2.089 2.444", "H -1.852 -1.286 4.640", "H -0.555 0.150 -2.418", "H -1.126 1.687 1.062", "H -0.504 0.953 -0.896", "H -1.168 1.687 -2.243", "H 0.808 2.037 -3.386", "H 1.102 2.523 -1.698", "H 2.933 1.157 -2.731", "H 1.812 -0.200 -2.946", "H 3.072 -0.488 -0.947", "H 2.575 0.939 -0.335", "H -1.049 -1.943 -2.296", "H 0.028 -1.865 -3.421", "H -2.189 -1.779 -0.545", "H -0.710 -2.099 -0.199", "H -2.342 0.187 0.151", "H -3.780 -0.366 0.462"], "saddle 2": ["O -0.327 -1.555 2.740", "Ge 0.534 -0.485 1.547", "O 1.135 -1.446 0.106", "Ge 1.665 1.574 2.196", "Ge 3.122 -1.794 2.882", "O -1.015 0.012 0.684", "N -0.269 0.627 -1.979", "C -0.957 1.913 -2.278", "C -0.766 2.944 -1.173", "N -1.510 2.597 0.047", "O -0.858 -1.590 -3.618", "O -0.713 -2.971 -1.283", "O -2.882 -1.764 -0.021", "H 0.333 -1.997 3.298", "H 1.961 -1.895 0.347", "H 0.856 2.832 1.814", "H 1.876 1.526 3.718", "H 3.024 1.583 1.477", "H 2.981 -2.824 4.089", "H 4.114 -2.681 2.006", "H 4.239 -0.881 3.550", "H 0.749 0.753 -1.933", "H -1.195 1.004 0.602", "H -0.565 0.240 -1.055", "H -0.464 -0.108 -2.699", "H -0.549 2.294 -3.224", "H -2.022 1.687 -2.427", "H -1.067 3.924 -1.582", "H 0.304 3.016 -0.919", "H -1.270 3.248 0.797", "H -2.515 2.702 -0.114", "H -0.785 -2.184 -2.822", "H -0.150 -1.875 -4.215", "H -1.545 -2.671 -0.849", "H -0.013 -2.477 -0.793", "H -2.242 -1.075 0.308", "H -3.213 -2.203 0.777"], "intermediate 2": ["O -1.550 0.149 -1.676", "Ge -2.221 -0.305 -0.061", "O -3.532 -1.393 -0.648", "Ge -2.818 1.551 1.403", "Ge 0.143 3.064 -1.180", "O -1.015 -1.417 0.692", "N 0.483 -0.364 2.649", "C 1.425 0.664 2.180", "C 2.300 0.171 1.036", "N 1.518 -0.073 -0.205", "O -0.037 -3.528 -0.684", "O -0.020 -1.844 -2.895", "O 2.584 -1.081 -2.630", "H -0.991 0.970 -1.597", "H -4.073 -1.738 0.080", "H -3.622 0.979 2.582", "H -3.658 2.555 0.603", "H -1.509 2.184 1.891", "H -1.084 4.069 -0.997", "H 0.987 3.653 0.043", "H 0.882 3.935 -2.297", "H -0.508 -1.017 1.489", "H 2.101 -0.410 -1.004", "H -0.135 0.035 3.360", "H 0.991 -1.123 3.109", "H 2.099 1.007 2.984", "H 0.845 1.538 1.846", "H 3.062 0.924 0.799", "H 2.810 -0.767 1.300", "H 0.771 -0.771 -0.060", "H 1.043 0.798 -0.532", "H -0.694 -4.239 -0.667", "H -0.418 -2.808 -0.118", "H -0.039 -2.533 -2.191", "H -0.561 -1.113 -2.514", "H 1.648 -1.347 -2.834", "H 2.791 -0.374 -3.259"], "saddle 3": ["O -0.318 0.166 -1.129", "Ge -1.721 -0.474 -0.259", "O -2.233 -1.900 -1.277", "Ge -3.505 1.133 0.156", "Ge -0.088 3.249 -1.277", "O -1.166 -1.286 1.260", "N 0.491 0.227 2.775", "C 1.264 1.212 2.008", "C 2.416 0.593 1.233", "N 1.983 -0.420 0.230", "O 1.026 -1.129 -3.051", "O 0.036 -3.449 -1.852", "O 0.879 -3.054 0.804", "H -0.263 1.451 -1.211", "H -3.051 -2.311 -0.955", "H -4.775 0.381 0.592", "H -3.776 1.933 -1.129", "H -3.042 2.077 1.278", "H -0.926 4.078 -0.233", "H 1.351 3.828 -1.000", "H -0.451 4.018 -2.603", "H -0.557 -0.700 1.827", "H 1.728 -1.341 0.640", "H -0.165 0.714 3.390", "H 1.106 -0.312 3.390", "H 1.708 1.991 2.653", "H 0.581 1.723 1.311", "H 2.944 1.387 0.689", "H 3.134 0.106 1.911", "H 1.128 -0.113 -0.318", "H 2.735 -0.603 -0.443", "H 0.611 -0.975 -3.913", "H 0.476 -0.612 -2.399", "H -0.833 -3.040 -1.642", "H 0.487 -2.733 -2.356", "H 0.710 -3.288 -0.137", "H 0.077 -2.525 1.036"], "the products' complex": ["O -0.469 0.130 -1.010", "Ge -1.601 -0.252 0.326", "O -2.912 -1.130 -0.570", "Ge -2.414 1.667 1.594", "Ge 0.534 3.422 -1.211", "O -0.820 -1.531 1.321", "N 1.306 -0.498 2.623", "C 1.818 0.688 1.913", "C 2.705 0.319 0.731", "N 2.014 -0.506 -0.273", "O -0.012 -3.657 -0.296", "O -0.522 -0.973 -3.479", "O -1.928 -3.076 -2.304", "H 0.503 -0.059 -0.727", "H -3.737 -1.196 -0.064", "H -3.661 1.226 2.377", "H -2.766 2.794 0.612", "H -1.305 2.110 2.559", "H -0.787 3.238 -1.975", "H 1.004 4.882 -1.362", "H 1.607 2.486 -1.791", "H 0.004 -1.181 1.813", "H 2.601 -0.600 -1.104", "H 0.878 -0.212 3.506", "H 2.076 -1.123 2.875", "H 2.406 1.343 2.581", "H 0.956 1.275 1.562", "H 3.024 1.253 0.244", "H 3.619 -0.181 1.104", "H 1.878 -1.456 0.078", "H 0.320 3.111 0.278", "H -0.632 -3.541 -1.050", "H -0.260 -2.923 0.312", "H -0.536 -0.518 -2.596", "H -1.059 -0.414 -4.060", "H -2.400 -2.486 -1.675", "H -1.432 -2.432 -2.860"]}, "run_times": ["search by a learned potential (OrbMol-v2) plus a model of solvation (37 atoms): 1,393 s on 32 vCPUs (AMD EPYC).", "convergence of saddles, with the descents to their ends, by B3LYP-D4 in C-PCM water, in PySCF, 9 runs (37 atoms): 213 to 2,756 s each on 16 vCPUs (AMD EPYC, Intel Xeon).", "relaxation of the lowest candidates by B3LYP-D4 in C-PCM water, in PySCF, 4 runs (37 atoms): 846 to 1,137 s each on 16 vCPUs (AMD EPYC, Intel Xeon).", "vibrations by B3LYP-D4 in C-PCM water, in PySCF, 7 runs (37 atoms): 1,582 to 1,969 s each on 32 vCPUs (AMD EPYC, Intel Xeon).", "def2-TZVPD single points in PySCF, in four functionals in SMD water, and in ωB97M-V also in C-PCM and a vacuum, 8 runs (37 atoms): 1,098 to 1,813 s each on 8 vCPUs (AMD EPYC, Intel Xeon).", "search by a learned potential (OrbMol-v2) plus a model of solvation, 3 runs (11 to 24 atoms): 85 to 1,442 s each on 16 vCPUs (AMD EPYC, Intel Xeon).", "relaxation of the lowest candidates by B3LYP-D4 in C-PCM water, in PySCF, 4 runs (3 to 13 atoms): 17 to 264 s each on 4 vCPUs (AMD EPYC).", "vibrations by B3LYP-D4 in C-PCM water, in PySCF, 2 runs (13 to 24 atoms): 180 to 399 s each on 16 vCPUs (AMD EPYC, Intel Xeon).", "relaxation of the lowest candidates by B3LYP-D4 in C-PCM water, in PySCF (24 atoms): 288 s on 8 vCPUs (Intel Xeon).", "search by a learned potential (OrbMol-v2) plus a model of solvation, 2 runs (3 to 5 atoms): 10 to 15 s each on 4 vCPUs (AMD EPYC).", "vibrations by B3LYP-D4 in C-PCM water, in PySCF, 3 runs (3 to 11 atoms): 7 to 210 s each on 4 vCPUs (AMD EPYC).", "def2-TZVPD single points in PySCF, in four functionals in SMD water, and in ωB97M-V also in C-PCM and a vacuum, 5 runs (3 to 24 atoms): 18 to 461 s each on 4 vCPUs (AMD EPYC)."]}